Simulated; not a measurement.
{"formula": "Y8S7", "space_group": "Fm-3m", "property": "optical response and colour of a metal", "method": {"name": "r²SCAN", "program": "dft", "known_error": "In our tests on 21 metals, its reflectance near 633 nm missed the measured one by 4 percentage points in the median, but by 19 to 28 in copper, TiN and AuAl₂, and in an earlier test by 38 in VN."}, "notes": ["The spectrum is that of independent particles, without local fields or spin–orbit coupling. The free electrons' damping isn't calculated, but taken as 0.1 eV. The transitions between bands are smeared by 0.1 eV, and their lifetimes, which would smooth peaks and dips, are left out.", "A reflectance is a flat surface's at normal incidence, and the colour is that of its mirror reflection in daylight. They and ε are means over polarisations. The film is free-standing and has that mean ε, and the sunlight is AM1.5G. The sphere is far smaller than the wavelength, and a value for a range is a mean over photon energy.", "The lowest plasmon is taken as the first energy at which ε₁ rises through zero with an ε₂ under 2, or under 5 if that zero is sharp. The strongest peak of energy loss can lie far higher. Over 8 eV ε₁ often grazes zero, so the plasmon can be many eV wide, and another zero could have counted. Its energy hasn't been tested against measurement."], "structure": {"cell": {"a": 11.004}, "sites": [["Y", "8c", 0.25, 0.25, 0.25], ["Y", "24e", 0.2471, 0, 0], ["S", "4a", 0, 0, 0], ["S", "24d", 0, 0.25, 0.25]], "relaxed_in": "r²SCAN", "starting_structure": "a guess, made by putting other elements into another crystal's structure, and relaxing or resizing it with learned potentials"}, "values": {"unscreened_plasma_energy_of_free_electrons_eV": 3.23, "lowest_plasmon_eV": 12.96, "interband_onset_eV": null, "reflectance_percent": {"450 nm": 48, "550 nm": 61, "633 nm": 68, "650 nm": 69}, "permittivity_at_633_nm": {"ε1": -7.9, "ε2": 6.4}, "interband_ε2": {"0.5 eV": 95, "0.75 eV": 55, "1 eV": 32, "1.25 eV": 20, "1.5 eV": 12, "2 eV": 6.0, "3 eV": 2.6, "5 eV": 2.7}, "plasmonic_quality_−ε1/ε2_at_633_nm": 1.2, "colour_CIELAB": {"L*": 82, "a*": 2, "b*": 14, "C*": 14}, "sunlight_absorbed_by_an_opaque_piece_percent": 33, "daylight_through_a_10_nm_film_percent": 56, "absorption_of_a_small_sphere_in_water_um2_per_um3": {"400 to 700 nm": 51, "700 to 1350 nm": 5.2}, "mean_interband_ε2_from_800_to_2500_nm": 37}, "ground_state": {"method": "r²SCAN", "program": "dft", "energy_above_hull_meV_per_atom": 2, "magnetic_order": "none"}, "notes_on_the_results": {"notes": ["The mean ε₁ first rises through zero at 3.16 eV, but with an ε₂ of 2.6 that is too damped to count as a plasmon. With such a loss a zero counts only if its width is under a fifth of its energy, and this one's width is 1.01 eV. The lowest zero that is sharp, or has little loss, is the plasmon at 12.96 eV.", "Up to 8 eV, the mean ε₂ of the transitions between bands has a local peak of 3.6 at 3.4 eV. It is already over 1 at 0.3 eV, the lowest energy that is looked at, so no onset is given. A clear window, in which it stays under 1 just above the plasmon, is looked for only where the plasmon lies under 5 eV.", "Between 0.5 and 5 eV, a small sphere of it in water absorbs with its most prominent peak at 2.81 eV, where its cross-section for each volume is 83 μm² per μm³ and ε is −2.3 + 3.1i. The sphere's plasmon needs ε₁ near −3.5 and a small ε₂."]}, "run_times": {"this_property": ["r²SCAN single point with independent-particle optics (15 atoms, 6×6×6 k-mesh, 201 bands, k·p interpolation between the k-points): 74 s on 4 vCPUs (AMD EPYC)."]}}